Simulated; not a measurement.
{"formula": "Zr3Bi2Te", "space_group": "Cmcm", "property": "plasma frequency and Fermi velocity", "method": {"name": "r²SCAN", "program": "The DFT code and BoltzTraP2 26.3.1", "known_error": "In our tests on 28 metals, its plasma frequencies missed the measured ones by 13% in the median and were mostly too high, most of all in the magnets Fe and FeSn, at 1.7 and 2.6 times the measured."}, "notes": ["BoltzTraP2 interpolated the bands from 350 irreducible k-points. The sums over the Fermi surface are at 300 K, without spin–orbit coupling. The plasma frequency is Drude's, unscreened. All electrons are taken to have one mean free path λ, which isn't calculated. Correlations that make electrons heavier are left out."], "values": {"plasma_frequency_eV": 1.92, "rms_fermi_velocity_1e5_m_per_s": 4.71, "resistivity_times_mean_free_path_1e-16_ohm_m2": 65.8, "lowest_plasma_frequency_eV": 1.48, "highest_plasma_frequency_eV": 2.4, "resistivity_times_mean_free_path_along_best_axis_1e-16_ohm_m2": 44.6, "resistivity_times_mean_free_path_along_worst_axis_1e-16_ohm_m2": 101}, "structure": {"cell": {"a": 3.873, "b": 10.672, "c": 14.38}, "sites": [["Zr", "4c", 0, 0.1143, 0.25], ["Zr", "8f", 0, 0.4286, 0.1093], ["Bi", "8f", 0, 0.1397, 0.0494], ["Te", "4c", 0, 0.8289, 0.25]], "relaxed_in": "r²SCAN", "starting_structure": "a calculated one, made by putting other elements into a structure from the Materials Project or the Crystallography Open Database and relaxing it with the learned potential PET-OMat"}, "ground_state": {"method": "r²SCAN", "program": "dft", "energy_above_hull_meV_per_atom": 2, "magnetic_order": "none"}, "notes_on_the_results": {"notes": ["The plasma frequency is 2.40 eV along c, 1.77 along b and 1.48 along a, with a root mean square of 1.92. On their own k-mesh, these sums have 0.16 states per eV and atom at the Fermi level.", "The resistivity times λ is 44.6 × 10⁻¹⁶ Ω m² along c, 75.8 along b and 101 along a, with a harmonic mean of 65.8."]}, "run_times": {"this_property": ["r²SCAN single point with band energies, 5 runs (12 atoms, 160 k-points): from 12 s (bands at 60 k-points) to 40 s (bands at 320 k-points) on 16 vCPUs (AMD EPYC), summing to 2.2 min.", "BoltzTraP2, band interpolation and Boltzmann transport, 3 runs (12 atoms): from 3 s (6 bands, 60 irreducible k-points) to 3 s (7 bands, 350 irreducible k-points) on 4 vCPUs (AMD EPYC), summing to 9 s.", "Together these used 36 vCPU-minutes."]}}